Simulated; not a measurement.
{"formula": "Cs2Mo3O10", "space_group": "C2/c", "property": "Bader charges", "method": {"name": "r²SCAN, with Bader's analysis of the density", "program": "our DFT code", "known_error": "In our tests on over 100 crystals, our DFT code's and VASP's mean charges of an element differed by 0.01 e in the median, and by about 0.3 e at most, in perchlorates, where our DFT code's match a calculation with all the electrons."}, "notes": ["Sites are numbered by element in the order of the structure's list, and are given only where an element's atoms differ by 0.05 e or more.", "A Bader charge is not an oxidation state: in a salt it's usually smaller, and in an alloy it also counts how the atoms share the space.", "Our own script averages the atoms' charges, and gives any maximum of the density on a bond between two like atoms of a non-metal or metalloid to those atoms.", "The remaining notes are on the crystal's structure and ground state.", "In a wide-gap oxide of Ti, V, Nb, Ta, Mo or W, the gap in r²SCAN is typically 0 to 15% below the measured edge of absorption, by our tests."], "structure": {"cell": {"a": 14.548, "b": 8.536, "c": 9.506, "beta": 97.03}, "sites": [["Cs", "8f", 0.178, 0.0775, 0.1616], ["Mo", "4e", 0, 0.7684, 0.25], ["Mo", "8f", 0.1051, 0.4339, 0.5249], ["O", "8f", 0.0238, 0.4312, 0.904], ["O", "8f", 0.0473, 0.1062, 0.88], ["O", "8f", 0.1159, 0.2934, 0.684], ["O", "8f", 0.1419, 0.3137, 0.3987], ["O", "8f", 0.1927, 0.4355, 0.0789]], "relaxed_in": "r²SCAN", "starting_structure": "a measured one from the Crystallography Open Database"}, "values": {"mean_charges_e": {"Cs": 0.93, "Mo": 2.75, "O": -1.01}, "charges_of_unlike_sites_e": {"O1": -1.18, "O2": -0.91, "O3": -1.1, "O4": -0.92, "O5": -0.96}, "mean_basin_volumes_Å3": {"Cs": 36.6, "Mo": 10.0, "O": 18.0}}, "ground_state": {"method": "r²SCAN", "program": "our DFT code", "energy_above_hull_meV_per_atom": 0, "magnetic_order": "none"}, "notes_on_the_results": {"notes": ["The basins leave out 3% of the cell, where the density is under 0.001 electrons per bohr³."]}, "run_times": {"this_property": ["Our DFT code, r²SCAN single point with Bader charges (30 atoms, 72 k-points): 22 s on 16 vCPUs (AMD EPYC)."]}}